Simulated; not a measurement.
{"formula": "NaH6TeO6F", "space_group": "R3", "property": "relaxed structure and formation energy", "method": {"name": "r²SCAN+rVV10", "program": "dft", "known_error": "On layered crystals in our tests, it missed measured formation enthalpies by 0.08 eV per atom and volumes by 1.9% on average. Its competing phases and elements may have used one too. Put on one zero, their energies agreed within 0.13 meV per atom in nine of ten, but about one magnetic run in fifty ended in another state."}, "notes": ["A learned potential took the relaxation's first steps, and DFT finished it. No distortion of lower symmetry was looked for, except any that an order of spins or orbitals brings, so the crystal may be unstable against one.", "The values with spin–orbit coupling rest on a further run, with no atom moved. All the others leave it out.", "The hull is built from a list of measured and predicted phases of these elements, in the same method. Most of those were relaxed by a learned potential and then loosely by DFT, which in a few left the potential's cell as it was.", "The formation energy leaves out zero-point energy, which matters with so much hydrogen.", "A label such as H1 counts that element's sites, in the structure's order.", "Our list of phases has no other structure of this formula, so none was compared.", "The gap in r²SCAN+rVV10 is typically 20 to 30% too narrow, by our tests."], "values": {"formation_energy_eV_per_atom": -1.335, "energy_above_hull_meV_per_atom": 0, "cohesive_energy_eV_per_atom": 3.71, "band_gap_eV": 4.67, "gap_is_direct": false, "least_direct_gap_eV": 4.86, "density_g_per_cm3": 3.31, "volume_Å3_per_atom": 9.08, "magnetic_order": "none", "formation_energy_with_spin_orbit_eV_per_atom": -1.33, "band_gap_with_spin_orbit_eV": 4.68, "least_direct_gap_with_spin_orbit_eV": 4.87, "dimensions_of_bonding": 2, "is_polar": true, "nearest_neighbours_Å": {"H–O": 0.99, "H–F": 1.48, "Te–O": 1.92, "Na–O": 2.33}, "neighbours": {"Na": "6 O (3 at 2.33 and 3 at 2.56 Å) and 1 F at 2.40 Å", "H1": "1 O at 0.99 Å, facing 1 O at 1.70 Å (O–H···O 173°)", "H2": "1 O at 1.02 Å, facing 1 F at 1.48 Å (O–H···F 173°)", "Te": "6 O (3 at 1.92 and 3 at 1.93 Å) [TeO₆ octahedron, angles 84 to 93°]", "O1 and O2": "1 H at 0.99 to 1.02 Å, 1 Te at 1.92 to 1.93 Å and 1 Na at 2.33 to 2.56 Å", "F": "3 H at 1.48 Å (bonded to other atoms) and 1 Na at 2.40 Å"}, "lowest_mixture_of_other_formulas": [{"formula": "H6TeO6", "space_group": "P2_1/c", "share_of_atoms": 0.867, "formation_energy_eV_per_atom": -1.067, "structure_is_from": "the Materials Project"}, {"formula": "NaF", "space_group": "Fm-3m", "share_of_atoms": 0.133, "formation_energy_eV_per_atom": -2.981, "structure_is_from": "the Materials Project"}], "energy_above_that_mixture_meV_per_atom": -12}, "structure": {"cell": {"a": 5.929, "c": 13.414}, "sites": [["Na", "3a", 0, 0, 0], ["H", "9b", 0.016, 0.5404, 0.8991], ["H", "9b", 0.1091, 0.4097, 0.463], ["Te", "3a", 0, 0, 0.3715], ["O", "9b", 0.0208, 0.7391, 0.2938], ["O", "9b", 0.0978, 0.3748, 0.1196], ["F", "3a", 0, 0, 0.8214]], "relaxed_in": "r²SCAN+rVV10", "before_relaxation": {"source": "a calculated one from the Materials Project", "space_group": "R3", "cell": {"a": 6.103, "c": 13.476}, "sites": [["Na", "3a", 0, 0, 0], ["H", "9b", 0.0204, 0.5409, 0.9006], ["H", "9b", 0.1136, 0.4082, 0.4638], ["Te", "3a", 0, 0, 0.3734], ["O", "9b", 0.017, 0.7418, 0.2945], ["O", "9b", 0.0965, 0.3797, 0.122], ["F", "3a", 0, 0, 0.8201]]}}, "notes_on_the_results": {"notes": ["Through its 6 O and 1 F, Na shares edges with 3 Te. Through its 6 O, Te shares edges with 3 Na.", "The strongest bonds, judged by their lengths, form layers, and the shortest contact between those is H–F at 1.48 Å. Between atoms other than H it is O–F at 2.49 Å.", "The formation energy is relative to bcc Na, H₂ molecules, trigonal Te, O₂ molecules and F₂ molecules.", "No moments survive from a start with parallel spins.", "The band gap is indirect, from a point near k = (0.57, −0.42, 0.96) to Γ. The least direct gap lies at Γ. Here k is in the reciprocal axes of the conventional cell."]}, "run_times": {"relaxation_and_ground_state": ["r²SCAN+rVV10 single point, 2 runs (15 atoms): 6 s (50 k-points) and 9 s (4×4×4 k-mesh, spin-polarised) on 4 vCPUs (AMD EPYC).", "r²SCAN+rVV10 relaxation, 2 runs (15 atoms): 7 s (7×7×7 k-mesh, 2 steps) and 9 s (4×4×4 k-mesh, 10 steps) on 16 vCPUs (AMD EPYC).", "r²SCAN+rVV10 single point with band energies (15 atoms, 4×4×4 k-mesh, bands at 89 k-points): 9 s on 16 vCPUs (AMD EPYC).", "r²SCAN+rVV10 single point with band energies (15 atoms, 4×4×4 k-mesh, bands at 22 k-points): 9 s on 4 vCPUs (AMD EPYC).", "r²SCAN+rVV10+SOC single point with band energies (15 atoms, 50 k-points, bands at 11 k-points): 7 s on 16 vCPUs (AMD EPYC).", "Together these used 10 vCPU-minutes."]}}